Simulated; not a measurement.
{"formula": "Zr4PS5", "space_group": "C2/m", "property": "Bader charges", "method": {"name": "r²SCAN, with Bader's analysis of the density", "program": "our DFT code", "known_error": "In our tests on over 100 crystals, our DFT code's and VASP's mean charges of an element differed by 0.01 e in the median, and by about 0.3 e at most, in perchlorates, where our DFT code's match a calculation with all the electrons."}, "notes": ["Sites are numbered by element in the order of the structure's list, and are given only where an element's atoms differ by 0.05 e or more.", "A Bader charge is not an oxidation state: in a salt it's usually smaller, and in an alloy it also counts how the atoms share the space.", "Our own script averages the atoms' charges, and gives any maximum of the density on a bond between two like atoms of a non-metal or metalloid to those atoms.", "Electrons between the atoms, as in an electride, count as an atom's unless the density has a maximum there."], "values": {"mean_charges_e": {"Zr": 1.97, "P": -1.9, "S": -1.19}, "charges_of_unlike_sites_e": {"Zr1": 2.01, "Zr2": 1.92, "S1": -1.25, "S2": -1.25, "S3": -1.11}, "mean_basin_volumes_Å3": {"Zr": 13.0, "P": 22.9, "S": 27.4}}, "structure": {"cell": {"a": 15.963, "b": 3.687, "c": 7.369, "beta": 102.45}, "sites": [["Zr", "4i", 0.1653, 0, 0.0869], ["Zr", "4i", 0.499, 0, 0.7563], ["P", "2a", 0, 0, 0], ["S", "2c", 0, 0, 0.5], ["S", "4i", 0.3313, 0, 0.1687], ["S", "4i", 0.3348, 0, 0.6742]], "relaxed_in": "r²SCAN", "starting_structure": "a calculated one from the Alexandria database"}, "ground_state": {"method": "r²SCAN", "program": "our DFT code", "energy_above_hull_meV_per_atom": 25, "magnetic_order": "none"}, "run_times": {"this_property": ["Our DFT code, r²SCAN single point with Bader charges (10 atoms, 450 k-points): 13 s on 16 vCPUs (AMD EPYC)."]}}